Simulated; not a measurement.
{"formula": "K2YAcTe4", "space_group": "P2/m", "property": "spin–orbit splittings at the band edges", "method": {"name": "r²SCAN with spin–orbit coupling", "program": "dft", "known_error": "In our tests on 11 semiconductors with no atom heavier than tellurium, r²SCAN's split-off energies were typically 5% under the measured ones (in Carrier and Wei, arXiv:cond-mat/0403409), while its gaps are usually too narrow, and its spin splittings have had only one test against measurement (Sakano et al., arXiv:1205.3005)."}, "notes": ["The bands, and so the gap, were made self-consistent with spin–orbit coupling, with no atom moved.", "The crystal has an inversion, which with time reversal keeps every level twofold, so no band's spins are split.", "Coordinates of k are in the reciprocal axes of the conventional cell.", "The remaining notes are on the crystal's structure and ground state.", "The gap in r²SCAN+rVV10 is typically 20 to 30% too narrow, by our tests.", "With spin–orbit coupling a gap in r²SCAN+rVV10 is usually too narrow, so it needn't be nearer the real one than the gap without."], "values": {"r²SCAN_gap_without_the_coupling_eV": 1.86, "r²SCAN_gap_with_the_coupling_eV": 1.58, "valence_top_at": "Γ", "conduction_bottom_at": "zone-boundary point k = (0.5, 0.5, −0.5)", "valence_spin_splitting_meV": 0, "valence_spin_splitting_coefficient_α_eV_Å": 0, "conduction_spin_splitting_meV": 0, "conduction_spin_splitting_coefficient_α_eV_Å": 0}, "structure": {"cell": {"a": 8.061, "b": 4.641, "c": 8.542, "beta": 108.22}, "sites": [["K", "1a", 0, 0, 0], ["K", "1e", 0.5, 0.5, 0], ["Y", "1f", 0, 0.5, 0.5], ["Ac", "1g", 0.5, 0, 0.5], ["Te", "2m", 0.2226, 0, 0.7146], ["Te", "2n", 0.2417, 0.5, 0.2765]], "relaxed_in": "r²SCAN+rVV10", "starting_structure": "a calculated one from the Alexandria database"}, "ground_state": {"method": "r²SCAN+rVV10", "program": "dft", "energy_above_hull_meV_per_atom": 18, "magnetic_order": "none"}, "notes_on_the_results": {"notes": ["Without the coupling, the valence edge at Γ has three levels within 270 meV. With it, the second pair of levels there lies 192 meV lower than the first, and the third 761 meV lower. The closest fit to one threefold level has a split-off energy of 628 meV. That doesn't count as a value, since without the coupling another level lies 653 meV lower, and the coupling here may be strong enough to mingle the two.", "Without the coupling, the conduction edge isn't a threefold level that lies clear of the other bands, so it gets no split-off energy."]}, "run_times": {"this_property": ["r²SCAN single point, 2 runs (8 atoms): 16 s (32 k-points) and 39 s (140 k-points) on 4 vCPUs (Intel Xeon).", "r²SCAN single point with band energies, 2 runs (8 atoms, 32 k-points): 23 s (bands at 19 k-points) and 48 s (bands at 88 k-points) on 4 vCPUs (Intel Xeon).", "r²SCAN+SOC single point with band energies (8 atoms, 32 k-points, with a search for the band edges over many further k-points): 6.9 min on 16 vCPUs (Intel Xeon).", "Together these used 2.0 vCPU-hours."]}}